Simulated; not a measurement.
{"formula": "BaMg2Si2", "space_group": "I4/mmm", "property": "surface energy and work function", "of": {"face": "(1 0 1)", "termination": "half a plane of Ba, with Mg at 1.07 Å beneath it as cut"}, "method": {"name": "r²SCAN on a slab", "program": "dft", "known_error": "In our r²SCAN tests, work functions were 0.2 eV too low on average and up to 0.7 (37 faces of 16 crystals), and five elements' mean surface energies within 21% of measurement; compounds' are untested."}, "notes": ["The surface stress is rough: in our test on one face of a metal, it went from 0.8 to 1.9 N/m with the mesh and the thickness.", "The cut leaves half of one plane on each side, and a face that ends in a whole plane can have very different values.", "The cut breaks 14.4 Ba–Mg (3.61 Å), 14.4 Ba–Si (3.51 Å), 7.2 Mg–Mg (3.29 Å) and 7.2 Mg–Si (2.78 Å) bonds per nm², for the two new faces together.", "The slab is bare and stoichiometric. A learned potential (PET-OMat) chose its cut and starting positions, from which r²SCAN relaxed it. A reconstruction may have been missed, and no other thickness was tried."], "caution": "The crystal's structure or ground state is in some doubt; see the notes after the results.", "values": {"surface_energy_J_per_m2": 0.87, "work_function_eV": 1.93, "tensile_surface_stress_averaged_over_directions_N_per_m": 0.6, "outer_atoms_move_out_from_slab_middle_A": {"Ba": -0.19}}, "structure": {"cell": {"a": 4.652, "c": 11.024}, "sites": [["Ba", "2a", 0, 0, 0], ["Mg", "4d", 0, 0.5, 0.25], ["Si", "4e", 0, 0, 0.3878]], "relaxed_in": "r²SCAN", "starting_structure": "a measured one from the Crystallography Open Database", "slab": {"atoms": 40, "thickness_A": 17.1, "surface_cell": {"a": 6.42, "b": 9.19, "gamma": 109.4}}}, "ground_state": {"method": "r²SCAN", "program": "dft", "energy_above_hull_meV_per_atom": 0, "magnetic_order": "none"}, "notes_on_the_results": {"notes": ["Another cut of this face gives 0.98 J/m², as the mean of its two sides.", "The remaining notes are on the crystal's structure and ground state.", "Learned potentials relaxed some other structures of this formula and put them higher, and DFT didn't calculate them, so one may still be lower."]}, "run_times": {"this_property": ["The learned potential PET-OMat, first guess at the structure, which DFT may not use (5 atoms): 10 s on 4 vCPUs (AMD EPYC).", "The learned potential PET-OMat, screening and relaxations of candidate slabs, 3 runs (at most 112 atoms): from 27 s (1 face) to 1.9 min (12 faces) on 16 vCPUs (AMD EPYC), summing to 2.8 min.", "r²SCAN relaxation in a fixed cell, 4 runs (cell with vacuum): from 29 s (20 atoms, 64 k-points, 4 steps) to 44 s (40 atoms, 24 k-points, 5 steps) on 16 vCPUs (AMD EPYC), summing to 2.3 min.", "r²SCAN single point, 6 runs: from 14 s (10 atoms, 864 k-points) to 56 s (20 atoms, 144 k-points, cell with vacuum) on 16 vCPUs (AMD EPYC), summing to 3.5 min.", "r²SCAN single point, 2 runs (5 atoms): 43 s (2,304 k-points) and 45 s (1,656 k-points) on 4 vCPUs (AMD EPYC).", "Together these used 2.4 vCPU-hours.", "These runs were for 4 cuts of its faces together."]}}